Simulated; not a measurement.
{"formula": "Mg3Rh4Ge", "space_group": "P4/mmm", "property": "electric field gradients and quadrupole couplings", "method": {"name": "r²SCAN", "program": "dft", "known_error": "In our tests on 74 crystals, 83 quadrupole couplings of various elements lay typically 10% from the measured ones, and within 25% four times in five, though small ones can be far off."}, "notes": ["The gradients are for atoms at rest. Vzz is the tensor's principal value of largest size. A coupling is the size of eQVzz/h, for the isotope's tabulated quadrupole moment Q (Stone, IAEA, INDC(NDS)-0833, 2021). A site's number counts its element's sites in the structure's order."], "caution": "Some of these results are doubtful; see the notes after them.", "structure": {"cell": {"a": 4.308, "c": 6.139}, "sites": [["Mg", "1a", 0, 0, 0], ["Mg", "1b", 0, 0, 0.5], ["Mg", "1c", 0.5, 0.5, 0], ["Rh", "4i", 0, 0.5, 0.2616], ["Ge", "1d", 0.5, 0.5, 0.5]], "relaxed_in": "r²SCAN", "starting_structure": "a calculated one from the Open Quantum Materials Database"}, "values": {"sites": {"Mg1": {"Vzz_1e21_V_per_m2": 0.08, "asymmetry": 0.0, "Vzz_axis": "along c", "isotope": "25Mg", "quadrupole_coupling_size_MHz": 0.367, "highest_NQR_line_MHz": 0.11}, "Mg2": {"Vzz_1e21_V_per_m2": -0.56, "asymmetry": 0.0, "Vzz_axis": "along c", "isotope": "25Mg", "quadrupole_coupling_size_MHz": 2.7, "highest_NQR_line_MHz": 0.81}, "Mg3": {"Vzz_1e21_V_per_m2": 0.85, "asymmetry": 0.0, "Vzz_axis": "along c", "isotope": "25Mg", "quadrupole_coupling_size_MHz": 4.07, "highest_NQR_line_MHz": 1.22}, "Rh": {"Vzz_1e21_V_per_m2": 1.31, "asymmetry": 0.68}, "Ge": {"Vzz_1e21_V_per_m2": 0.82, "asymmetry": 0.0, "isotope": "73Ge", "quadrupole_coupling_size_MHz": 3.86, "highest_NQR_line_MHz": 0.644}}}, "ground_state": {"method": "r²SCAN", "program": "dft", "energy_above_hull_meV_per_atom": 0, "magnetic_order": "none"}, "notes_on_the_results": {"notes": ["At Rh and Ge, a coarser mesh of k-points may change the gradient by up to a quarter, or by 0.04 × 10²¹ V/m² where it is small."]}, "run_times": {"this_property": ["r²SCAN single point with electric field gradients (8 atoms, 3,528 k-points): 12 s on 16 vCPUs (AMD EPYC).", "r²SCAN single point with electric field gradients (8 atoms, 1,694 k-points): 27 s on 4 vCPUs (AMD EPYC).", "Together these used 5.0 vCPU-minutes."]}}